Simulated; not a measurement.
{"material": "amorphous Zr₅₉Hf₃₅Ti₆ oxide", "family": "amorphous high-κ oxides", "design": {"base": "Zr", "second": "Ti", "second_percent": 6, "third": "Hf", "third_percent": 35, "fourth": null, "fourth_percent": 0, "nitrogen": 0}, "nominal_atomic_percent": {"Hf": 11.67, "O": 66.67, "Ti": 2.0, "Zr": 19.67}, "method": "One cell of this glass, which learned potentials quenched from the melt and DFT then relaxed. One cell's values scatter about the glass's. Springs kept the hot anions from pairing. So fast a quench leaves more disorder than a real glass has, and the composition may really crystallise or unmix. VASP then calculated the cells in r²SCAN+rVV10 at one k-point, without spin. A cell counts as relaxed if no force is over 0.15 eV/Å. A learned potential proposes how the ions follow a strain or a field, and directions in which it slides are pinned. That can leave one cell's modulus a fifth too high. The moduli are Voigt's averages, an upper bound. Neighbours are counted within 1.32 times the cation's usual distance to its three nearest anions, and their means are over the cations. The mean bond length averages each kind of bond's median. The formation energy is from the elements' crystals and molecules, whose runs had their own cutoff and k-meshes, with no correction. The electrons' responses are plain r²SCAN's. The spectrum is of independent electrons on a finer mesh, with the empty bands raised by HSE06's shift. Tauc's line is fitted where α is 30,000 to 200,000 per cm, and no gap is given where it ends well below the cells' lowest transitions. The index is at 633 nm, from ε∞ in a finite field, with that spectrum's dispersion.", "check_against_measurements": {"summary": "Against measurements on dense films and bulk glasses of oxides and oxynitrides, this method's mean error, and its root-mean-square error in a change, were: density 1% low and 5% (45 cases); Young's modulus 18% low and 21% (29 cases); index 1% high and 3% (34 cases); dielectric constant κ 3% low and 37% (76 cases); Tauc gap 13% low and 23% (31 cases, and 1 with no value). Over amorphous materials of all sorts, they were 1% high and 2% for 50 bond lengths, and 1% high and 13% for 53 coordination numbers. No formation energy or thermal conductivity was compared.", "properties": {"density": {"bar": "met", "least_change_taken_as_resolved": "12%"}, "Young's modulus": {"bar": "missed, with an error in a change of 21% (23% among films), against a bar of 11% and 64% for predicting no change", "least_change_taken_as_resolved": "26%"}, "refractive index": {"bar": "missed, with an error in a change of 4.1% among films, against a bar of 3.5% and 19% for predicting no change", "least_change_taken_as_resolved": "7%"}, "dielectric constant κ": {"bar": "missed, with an error in a change of 37% (45% among films), against a bar of 15% and 90% for predicting no change", "least_change_taken_as_resolved": "57%"}, "Tauc gap": {"bar": "missed, with an error in a change of 23%, against a bar of 9% and 39% for predicting no change", "least_change_taken_as_resolved": "26%"}, "mean bond length": {"bar": "missed, with an error in a change of 2.7% among films, against a bar of 2% and 22% for predicting no change", "least_change_taken_as_resolved": "4%"}, "mean coordination number": {"bar": "missed, with an error in a change of 13% (15% among films), against a bar of 10% and 69% for predicting no change", "least_change_taken_as_resolved": "17%"}}}, "known_limit": "In the comparison with measurements, five of nine films with much La or Zr had a calculated κ of 1.6 to 1.8 times the measured one, though two of LaLuO₃ had a third too little. So a rise in κ that comes from adding either may not be real.", "atoms_in_the_cell": {"Hf": 12, "O": 68, "Ti": 2, "Zr": 20}, "density_g_per_cm3": 6.745, "youngs_modulus_gpa": 150.014, "mean_coordination": 6.412, "mean_bond_length_angstrom": 2.112, "formation_energy_ev_per_atom": -3.658, "static_dielectric_constant": 22.482, "refractive_index": 2.168, "tauc_gap_ev": 4.657, "bulk_modulus_gpa": 144.345, "shear_modulus_gpa": 56.533, "electronic_dielectric_constant": 4.54, "hse06_gap_between_levels_at_gamma_ev": 4.573, "failures": [], "structure_from_the_learned_potential": {"cubic_cell_side_angstrom": 10.833, "positions_angstrom": {"Hf": [[10.669, 0.619, 1.902], [7.394, 3.611, 6.771], [3.578, 3.702, 9.192], [3.524, 7.164, 8.105], [2.546, 3.084, 2.677], [0.951, 8.863, 7.238], [9.521, 9.124, 9.582], [1.406, 5.755, 5.374], [5.71, 8.419, 1.76], [7.654, 0.603, 0.817], [3.884, 5.843, 0.987], [8.882, 6.337, 1.007]], "O": [[1.282, 4.43, 3.55], [5.303, 2.393, 9.302], [1.941, 0.088, 3.835], [2.089, 7.209, 1.661], [9.227, 3.223, 7.683], [7.354, 9.616, 1.853], [10.146, 10.12, 3.407], [1.526, 4.304, 9.155], [8.092, 10.326, 8.742], [0.2, 8.039, 10.289], [10.479, 5.204, 0.471], [9.334, 0.375, 6.199], [7.611, 9.414, 4.99], [6.107, 6.836, 4.966], [3.903, 5.144, 7.714], [7.864, 1.792, 9.888], [7.232, 1.621, 7.298], [8.049, 2.436, 4.956], [2.197, 10.616, 10.372], [5.54, 7.128, 0.239], [3.23, 2.482, 7.572], [3.423, 5.684, 4.959], [0.031, 10.375, 8.539], [4.855, 4.616, 10.503], [0.513, 1.734, 6.971], [4.288, 4.087, 2.321], [6.026, 10.319, 6.826], [3.105, 6.782, 10.123], [5.717, 3.605, 5.562], [4.092, 0.216, 8.842], [7.615, 7.094, 7.483], [7.069, 4.021, 3.138], [0.141, 2.099, 9.329], [1.87, 7.082, 6.824], [0.69, 6.895, 3.964], [3.987, 1.398, 2.142], [9.506, 10.599, 0.345], [1.673, 3.916, 6.081], [6.844, 4.603, 8.488], [2.411, 8.759, 8.683], [8.938, 7.274, 4.791], [5.443, 7.767, 8.449], [1.988, 10.608, 6.715], [3.55, 2.622, 4.378], [9.841, 2.574, 1.209], [0.415, 9.204, 5.346], [6.423, 2.277, 1.286], [1.374, 1.925, 1.513], [9.347, 5.087, 2.829], [9.954, 8.05, 7.683], [5.31, 8.994, 3.718], [10.7, 1.887, 3.812], [8.233, 5.116, 5.797], [2.75, 2.237, 10.272], [5.657, 0.833, 4.161], [4.051, 9.686, 1.486], [4.656, 6.793, 2.604], [7.464, 7.142, 2.425], [8.434, 1.061, 2.628], [5.933, 10.744, 10.691], [10.59, 5.51, 6.678], [4.285, 8.001, 6.252], [8.285, 7.567, 10.246], [10.046, 7.667, 2.108], [1.068, 9.78, 1.557], [2.949, 8.593, 4.013], [7.517, 5.158, 0.137], [2.116, 4.529, 1.106]], "Ti": [[9.182, 6.742, 6.52], [4.267, 7.336, 4.416]], "Zr": [[9.379, 1.146, 8.129], [5.518, 2.718, 3.277], [7.343, 0.539, 5.466], [8.608, 8.804, 3.318], [1.064, 8.819, 3.326], [3.94, 10.532, 3.463], [9.058, 2.941, 3.196], [3.764, 3.778, 6.048], [7.53, 5.764, 4.005], [1.953, 8.567, 10.799], [0.378, 3.677, 7.615], [6.252, 8.333, 6.471], [6.094, 0.495, 8.664], [2.068, 0.764, 8.46], [6.726, 6.492, 9.404], [0.687, 5.812, 2.19], [0.648, 3.272, 0.06], [3.919, 0.586, 0.15], [6.678, 3.388, 10.419], [0.444, 0.489, 5.296]]}}, "structure_relaxed_by_dft": {"cubic_cell_side_angstrom": 10.823, "positions_angstrom": {"Hf": [[10.674, 0.628, 1.922], [7.344, 3.606, 6.717], [3.574, 3.659, 9.16], [3.495, 7.178, 8.107], [2.594, 3.093, 2.648], [0.914, 8.838, 7.216], [9.511, 9.09, 9.568], [1.401, 5.718, 5.376], [5.709, 8.449, 1.758], [7.687, 0.566, 0.828], [3.897, 5.859, 0.99], [8.874, 6.353, 1.007]], "O": [[1.325, 4.426, 3.564], [5.143, 2.221, 9.677], [1.904, 0.141, 3.805], [2.1, 7.204, 1.678], [9.196, 3.146, 7.398], [7.383, 9.596, 1.863], [10.164, 10.116, 3.415], [1.552, 4.303, 9.126], [8.086, 10.298, 8.724], [0.211, 8.037, 10.268], [10.483, 5.225, 0.477], [9.306, 0.452, 6.17], [7.596, 9.392, 4.989], [6.086, 6.853, 4.965], [3.891, 5.161, 7.73], [7.79, 1.76, 9.847], [7.097, 1.647, 7.277], [7.831, 2.399, 4.823], [2.276, 10.596, 10.398], [5.554, 7.125, 0.258], [3.502, 2.457, 7.525], [3.408, 5.726, 4.962], [0.032, 10.375, 8.533], [4.867, 4.668, 10.426], [0.602, 1.7, 7.07], [4.349, 4.103, 2.29], [6.042, 10.259, 6.858], [3.114, 6.838, 10.123], [5.729, 3.8, 5.417], [4.149, 0.115, 8.801], [7.583, 6.976, 7.499], [7.094, 4.084, 3.031], [10.605, 2.355, 9.35], [1.841, 7.072, 6.831], [0.707, 6.885, 3.977], [3.98, 1.446, 2.112], [9.533, 10.591, 0.319], [1.718, 3.899, 6.143], [6.778, 4.452, 8.495], [2.392, 8.83, 8.65], [8.93, 7.266, 4.805], [5.426, 7.727, 8.459], [2.012, 10.541, 6.632], [3.583, 2.659, 4.361], [9.817, 2.594, 1.242], [0.378, 9.193, 5.338], [6.494, 2.221, 1.36], [1.366, 1.961, 1.503], [9.374, 5.098, 2.838], [9.905, 8.035, 7.68], [5.306, 9.008, 3.71], [10.668, 1.928, 3.853], [8.234, 5.099, 5.759], [2.574, 2.176, 10.101], [5.604, 0.828, 4.183], [4.063, 9.712, 1.491], [4.651, 6.815, 2.604], [7.469, 7.149, 2.427], [8.522, 1.0, 2.609], [5.966, 10.651, 10.715], [10.576, 5.49, 6.675], [4.273, 8.003, 6.264], [8.258, 7.54, 10.226], [10.054, 7.665, 2.116], [1.063, 9.766, 1.552], [2.949, 8.638, 4.021], [7.527, 5.13, 0.141], [2.151, 4.535, 1.097]], "Ti": [[9.161, 6.701, 6.517], [4.261, 7.361, 4.412]], "Zr": [[9.354, 1.158, 8.127], [5.575, 2.752, 3.33], [7.277, 0.505, 5.464], [8.621, 8.806, 3.339], [1.062, 8.801, 3.325], [3.914, 10.549, 3.455], [9.047, 2.963, 3.161], [3.797, 3.812, 6.031], [7.497, 5.766, 3.998], [1.968, 8.579, 10.813], [0.341, 3.659, 7.621], [6.241, 8.281, 6.508], [6.14, 0.45, 8.694], [2.219, 0.594, 8.42], [6.672, 6.411, 9.416], [0.693, 5.802, 2.208], [0.635, 3.299, 0.042], [3.981, 0.65, 0.145], [6.647, 3.356, 10.489], [0.437, 0.508, 5.303]]}}, "run_times": ["melt and quench on the learned potential PET-MAD-S 1.6 (with VASP's single points, to correct its pressure), 6 runs (99 to 102 atoms): 6,862 to 10,699 s each on 4 vCPUs (AMD EPYC).", "r²SCAN+rVV10 relaxation in VASP, 6 runs (99 to 102 atoms): 423 to 1,552 s each on 16 vCPUs (AMD EPYC, Intel Xeon).", "r²SCAN response to a field in VASP, 4 runs (102 atoms): 954 to 4,270 s each on 16 vCPUs (AMD EPYC, Intel Xeon).", "r²SCAN+rVV10 force constants in VASP, 4 runs (102 atoms): 329 to 963 s each on 16 vCPUs (AMD EPYC, Intel Xeon).", "r²SCAN+rVV10 elastic constants in VASP, 6 runs (99 to 102 atoms): 505 to 2,204 s each on 16 vCPUs (AMD EPYC).", "HSE06 levels in VASP, 4 runs (102 atoms): 209 to 333 s each on 16 vCPUs (AMD EPYC, Intel Xeon).", "r²SCAN optical spectrum in VASP, 4 runs (102 atoms): 665 to 1,056 s each on 16 vCPUs (AMD EPYC, Intel Xeon)."]}